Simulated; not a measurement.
{"formula": "BaTiSi3O9", "space_group": "P-6c2", "property": "the elastic constants, and the bulk, shear and Young's moduli", "method": {"name": "small strains, starting from the crystal as relaxed in vdW-DF3-opt2", "program": "VASP 6.6.1", "run_in": "vdW-DF3-opt2", "as_run": ["VASP strained the relaxed crystal, in vdW-DF3-opt2."], "in_general": "The cell is strained slightly along each independent direction, its atoms are relaxed, and the elastic constants are read from the stresses, in the ground state's own method and magnetic order. The moduli are Hill's means for a dense polycrystal at 0 K. They say how a perfect crystal gives at first, and nothing of when it yields or breaks. Our DFT code, VASP or ABINIT gives the forces and stresses, and our own scripts fit the constants to them. Outside our DFT code they also relax the atoms, and they correct VASP's stress for its cutoff."}, "notes": ["VASP strained the relaxed crystal, in vdW-DF3-opt2."], "values": {"bulk_modulus_in_GPa": 116, "shear_modulus_in_GPa": 57, "Young's_modulus_in_GPa": 147}, "structure": {"cell": {"a": 6.654, "c": 9.833}, "sites": [["Ba", "2a", 0, 0, 0], ["Ti", "2c", "1/3", "2/3", 0], ["Si", "6k", 0.4462, 0.0435, 0.25], ["O", "6k", 0.4099, 0.2727, 0.25], ["O", "12l", 0.0978, 0.4189, 0.1125]], "relaxed_in": "vdW-DF3-opt2", "starting_structure": "a measured one from the Crystallography Open Database"}, "notes_on_the_results": {"notes": ["Elastic constants in GPa (atoms relaxed under strains of about 1%, x along a and y in the plane of a and b): C₁₁ = 186, C₁₂ = 67.0, C₁₃ = 82.0, C₃₃ = 212, C₄₄ = 54.9.", "A polycrystal, by Hill's mean: bulk modulus 116 GPa, shear modulus 57.3 GPa, Young's modulus 147 GPa, Poisson's ratio 0.29."]}, "run_times": {"this_calculation": ["The learned potential PET-OMat, finite-difference Hessian to precondition DFT's relaxation, 5 runs (28 atoms): 10 to 15 s each on 4 vCPUs (Intel Xeon), summing to 59 s.", "VASP, vdW-DF3-opt2 relaxation in a fixed cell for the elastic constants, 5 runs (28 atoms, 75 k-points): from 4.6 min to 12 min (both of those: 3 steps) on 32 vCPUs, summing to 36 min.", "Together these used 19 vCPU-hours."]}}